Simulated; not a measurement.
{"formula": "BaEu2ZnO5", "space_group": "Pnma", "property": "the electronic and static permittivities, Born charges and optical vibrations at Γ", "method": {"name": "the dielectric response, starting from the crystal as relaxed in r²SCAN+D3", "program": "our DFT code", "run_in": "PBEsol+U", "as_run": ["In r²SCAN+D3 the gap is under 0.3 eV, so the crystal was relaxed again in PBEsol+U, with a U of 8.8 eV on Eu. Its cell is then 0.8% smaller, and its gap on the k-mesh is 2.41 eV."], "in_general": "Perturbation theory gives the electronic permittivity and, except in most magnets, the Born charges. Where it can't take the ground state's functional, another stands in. Harmonic vibrations give the ions' part. Against measurements, r²SCAN's electronic permittivity was typically 5% off (HSE06's 2%), at worst 31% high or 66% low, and the top frequency 3%. Across 120 crystals, r²SCAN's static permittivity was typically 4% off below 20, and 21% above. Our DFT code gives the electrons' response and force constants. A repeat uses VASP. Our own scripts take slopes where runs give only forces or Berry phases, impose symmetry and sum rules, find the modes, and apply Gonze and Lee's formulas.", "caveats": ["In our tests on other crystals, without a U, PBEsol's electronic permittivity was typically 10% above measurement, and more at narrow gaps."]}, "notes": ["Our DFT code calculated the response to a field and the vibrations at Γ by perturbation theory in PBEsol+U, for the relaxed crystal, in its magnetic order."], "values": {"electronic_permittivity": 4.81, "static_permittivity": 23.8, "refractive_index": 2.192, "birefringence": 0.035, "lowest_optical_vibration_at_Γ_in_cm⁻¹": 48, "highest_vibration_at_Γ_without_the_longitudinal_shift_in_cm⁻¹": 578, "highest_vibration_at_Γ_with_the_longitudinal_shift_in_cm⁻¹": 582}, "structure": {"cell": {"a": 12.483, "b": 5.76, "c": 7.168}, "sites": [["Ba", "4c", 0.0995, 0.25, 0.0732], ["Eu", "4c", 0.209, 0.25, 0.6174], ["Eu", "4c", 0.4262, 0.25, 0.8954], ["Zn", "4c", 0.3502, 0.25, 0.3055], ["O", "4c", 0.4016, 0.25, 0.5657], ["O", "8d", 0.0652, 0.5052, 0.6699], ["O", "8d", 0.2252, 0.0041, 0.3536]], "relaxed_in": "r²SCAN+D3", "starting_structure": "a measured one from the Crystallography Open Database"}, "notes_on_the_results": {"notes": ["In r²SCAN+D3 the gap is under 0.3 eV, so the crystal was relaxed again in PBEsol+U, with a U of 8.8 eV on Eu. Its cell is then 0.8% smaller, and its gap on the k-mesh is 2.41 eV. In our tests on other crystals, without a U, PBEsol's electronic permittivity was typically 10% above measurement, and more at narrow gaps.", "Electronic permittivity ε∞, with the ions held: 4.89 along a, 4.80 along b and 4.73 along c, with a mean of 4.81. Well below the gap and above the vibrations, the mean gives a refractive index of 2.192, and the birefringence is 0.035.", "Born charges in e, as means over directions, with their range over an element's sites: Ba +2.83, Eu +3.85 to +3.92, Zn +2.11, O −2.58 to −2.50.", "Static permittivity, with the ions free and the cell held: 22.0 along a, 27.9 along b and 21.5 along c, with a mean of 23.8. Of the 19.0 that the ions add to the mean, 2.33 comes from the vibration at 287 cm⁻¹ (kinetic energy 80% O and 11% Zn), 2.13 from that at 195 cm⁻¹ (86% O) and 1.92 from that at 69 cm⁻¹ (72% O and 21% Ba). The lowest vibration that adds 0.1 or more is at 64 cm⁻¹ (77% Ba and 19% Eu), and adds 0.50. The polar vibrations' mean frequency, weighted by what each adds and taken over inverse squares, is 120 cm⁻¹.", "Optical vibrations at Γ, without the longitudinal shift, run from 48 to 578 cm⁻¹, and number 105. The lowest one's kinetic energy is 44% Eu, 26% Ba and 25% O, and the highest one's 99% O. With the field that a long polar wave brings, the highest frequency in any direction is 582 cm⁻¹."]}, "run_times": {"this_calculation": ["Our DFT code, PBEsol+U single point, 2 runs (36 atoms, 16 k-points, spin-polarised): 47 to 48 s each on 4 vCPUs (AMD EPYC).", "Our DFT code, PBEsol+U single point (36 atoms, 80 k-points, spin-polarised): 35 s on 16 vCPUs (AMD EPYC).", "Our DFT code, PBEsol+U search for the lowest filling of the orbitals (36 atoms, 6 k-points, spin-polarised, light settings): 5.0 min on 4 vCPUs (AMD EPYC).", "Our DFT code, PBEsol+U relaxation (36 atoms, 16 k-points, spin-polarised, 5 steps): 31 s on 16 vCPUs (AMD EPYC).", "Our DFT code, PBEsol+U single point with band energies, 5 runs (36 atoms, 80 k-points, spin-polarised): from 34 s to 78 s (both of those: bands at 12 k-points) on 16 vCPUs (AMD EPYC), summing to 4.2 min.", "Our DFT code, PBEsol+U DFPT Γ-point phonons, permittivity and Born charges with their ground state (36 atoms, 36 k-points, 144-point k-mesh for the field's response in a reduced basis, spin-polarised): 45 min on 32 vCPUs (AMD EPYC).", "Together these used 26 vCPU-hours."]}}